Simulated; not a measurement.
{"formula": "Ba2CaCuMn2F14", "space_group": "C2/c", "property": "phonon spectrum", "method": {"name": "harmonic phonons by finite displacements in r²SCAN+U", "program": "The DFT code for the forces and phonopy 4.13 for the interpolation, with our own scripts for the force constants and sums", "known_error": "In our tests of r²SCAN on magnetic insulators, mostly with a U, the highest optical frequency at Γ, without any longitudinal shift, was typically 1% from the measured one and at worst 35% (17 crystals), and the entropy, which lacks the spins' part, up to 22% too low (4)."}, "notes": ["The force constants are from frozen waves at 6 distinct wavevectors, on a superlattice that is at least 10 Å across.", "The LO–TO splitting is from Born charges and ε∞ found by perturbation theory with PBEsol+U, on the crystal as relaxed in PBEsol+U, with a U of 7 eV on Cu and 3.9 eV on Mn, so the longitudinal modes and the highest frequency are less sure than the rest.", "The optical frequencies at Γ are without the shift of the longitudinal modes.", "The sums over the modes are given whether or not the crystal survives to each temperature, and leave out anharmonicity, thermal expansion and the spins' part.", "The forces are those of its calculated ferrimagnetic order at 0 K.", "An instability between the calculated wavevectors could be missed, as could a weak one to a uniform strain.", "The Debye temperature is that of a Debye spectrum with the same mean frequency, and can lie far from the usual one, which rests on the sound waves.", "The dispersion's lines are in the reciprocal axes of the conventional cell, and run from Γ up to the wave that doubles the primitive cell. A point with * is interpolated, which is least sure for the lowest branches, and can make a real mode imaginary. At ζ = 0 the longitudinal modes have their shift for that direction. Only the lowest and the highest modes are listed, and … stands for the rest.", "Wavevectors q are in the reciprocal axes of the conventional cell.", "The remaining notes are on the crystal's structure and ground state.", "r²SCAN+U can choose the wrong magnetic order, or give one to a crystal that really has none."], "caution": "The crystal's structure or ground state is in some doubt; see the notes after the results.", "structure": {"cell": {"a": 13.675, "b": 5.396, "c": 14.865, "beta": 93.56}, "sites": [["Ba", "8f", 0.1883, 0.441, 0.1252], ["Ca", "4e", 0, 0.926, 0.25], ["Cu", "4a", 0, 0, 0], ["Mn", "8f", 0.122, 0.4813, 0.3776], ["F", "8f", 0.0047, 0.4263, 0.6566], ["F", "8f", 0.0532, 0.0694, 0.1179], ["F", "8f", 0.0825, 0.2857, 0.49], ["F", "8f", 0.1212, 0.2192, 0.2939], ["F", "8f", 0.1377, 0.2382, 0.9537], ["F", "8f", 0.1609, 0.2765, 0.7724], ["F", "8f", 0.2493, 0.0849, 0.5922]], "relaxed_in": "r²SCAN+U (U = 1.7 eV on Mn)", "starting_structure": "a calculated one from the Materials Project"}, "values": {"has_imaginary_modes": false, "highest_frequency_cm-1": 658, "optical_frequencies_at_gamma_cm-1": [46, 48, 50, 55, 67, 67, 69, 80, 82, 86, 87, 89, 91, 92, 94, 99, 104, 109, 112, 118, 121, 126, 130, 130, 130, 131, 132, 137, 138, 139, 142, 144, 147, 148, 149, 155, 160, 163, 168, 177, 178, 180, 182, 185, 189, 195, 197, 200, 200, 203, 209, 213, 215, 215, 226, 229, 232, 232, 235, 237, 238, 246, 246, 254, 259, 261, 261, 265, 273, 273, 279, 283, 287, 290, 290, 291, 296, 298, 305, 306, 307, 308, 312, 316, 317, 320, 326, 329, 334, 336, 338, 342, 353, 354, 364, 394, 395, 405, 409, 456, 457, 473, 483, 484, 491, 536, 544, 545, 550, 553, 557, 565, 571, 605, 614, 616, 619], "highest_longitudinal_frequency_at_gamma_cm-1": 658, "frequencies_at_zone_boundary_cm-1": {"q = (0, 0, 1/2)": [25, 25, 28, 28, 51, 51, 64, 64, 70, 70, 74, 74, 84, 84, 89, 89, 94, 94, 109, 109, 109, 109, 121, 121, 127, 127, 128, 128, 132, 132, 139, 139, 145, 145, 146, 146, 149, 149, 156, 156, 166, 166, 178, 178, 183, 183, 186, 186, 197, 197, 206, 206, 207, 207, 217, 217, 220, 220, 229, 229, 235, 235, 239, 239, 247, 247, 256, 256, 261, 261, 269, 269, 277, 277, 283, 283, 290, 290, 295, 295, 304, 304, 307, 307, 311, 311, 317, 317, 322, 322, 335, 335, 339, 339, 357, 357, 361, 361, 397, 397, 410, 410, 457, 457, 477, 477, 498, 498, 545, 545, 550, 550, 561, 561, 573, 573, 612, 612, 618, 618], "q = (1, 0, 0)": [51, 53, 56, 57, 58, 64, 67, 70, 72, 73, 80, 80, 80, 85, 88, 91, 94, 104, 106, 109, 111, 112, 119, 119, 121, 121, 123, 126, 127, 130, 132, 134, 140, 141, 142, 146, 147, 149, 153, 158, 166, 172, 177, 180, 180, 183, 188, 191, 194, 195, 195, 202, 208, 209, 213, 222, 222, 223, 226, 229, 234, 235, 241, 242, 251, 253, 255, 258, 259, 267, 268, 269, 276, 281, 282, 284, 286, 289, 296, 297, 303, 304, 308, 311, 312, 315, 317, 317, 317, 321, 335, 336, 339, 343, 343, 351, 352, 370, 384, 388, 390, 404, 461, 461, 474, 481, 486, 490, 540, 542, 542, 544, 553, 556, 557, 557, 629, 641, 645, 647], "q = (1, 0, 1/2)": [53, 53, 60, 60, 65, 65, 69, 69, 72, 72, 74, 74, 82, 82, 91, 91, 99, 99, 106, 106, 114, 114, 116, 116, 119, 119, 125, 125, 129, 129, 138, 138, 139, 139, 141, 141, 150, 150, 152, 152, 170, 170, 178, 178, 182, 182, 189, 189, 195, 195, 202, 202, 206, 206, 219, 219, 224, 224, 226, 226, 235, 235, 241, 241, 250, 250, 260, 260, 263, 263, 265, 265, 278, 278, 284, 284, 290, 290, 296, 296, 304, 304, 309, 309, 311, 311, 317, 317, 320, 320, 334, 334, 341, 341, 349, 349, 358, 358, 389, 389, 398, 398, 461, 461, 477, 477, 489, 489, 540, 540, 543, 543, 555, 555, 557, 557, 634, 634, 647, 647], "q = (1/2, 1/2, 0)": [56, 61, 64, 65, 69, 70, 72, 78, 80, 83, 83, 86, 88, 91, 92, 94, 97, 101, 105, 108, 110, 116, 116, 121, 123, 124, 126, 130, 132, 133, 134, 136, 140, 143, 148, 151, 153, 156, 157, 163, 163, 166, 171, 176, 177, 181, 182, 183, 191, 192, 199, 200, 201, 209, 215, 216, 219, 220, 233, 234, 239, 241, 243, 245, 247, 249, 256, 261, 268, 270, 274, 277, 281, 282, 284, 287, 288, 292, 294, 298, 302, 305, 308, 311, 312, 316, 320, 322, 325, 325, 329, 332, 340, 341, 343, 354, 358, 364, 376, 390, 400, 422, 458, 467, 479, 482, 484, 488, 545, 546, 548, 549, 551, 553, 560, 567, 610, 611, 620, 627], "q = (1/2, 1/2, 1/2)": [57, 62, 63, 67, 69, 69, 75, 76, 80, 82, 83, 86, 90, 91, 92, 93, 99, 100, 107, 108, 112, 114, 118, 118, 123, 123, 127, 129, 132, 133, 136, 136, 139, 144, 148, 149, 150, 152, 160, 164, 164, 165, 172, 173, 175, 178, 187, 188, 191, 192, 196, 197, 203, 207, 215, 217, 218, 220, 233, 236, 237, 242, 243, 245, 246, 249, 260, 261, 263, 263, 274, 280, 282, 285, 285, 289, 291, 292, 294, 299, 301, 304, 308, 310, 312, 315, 318, 321, 324, 328, 329, 330, 339, 342, 343, 353, 359, 360, 379, 390, 410, 411, 459, 467, 477, 478, 489, 490, 542, 547, 548, 549, 552, 554, 558, 568, 609, 613, 619, 627]}, "dispersion_cm-1": {"(ζ, 0, 0)": {"ζ = 0": [0, 0, 0, 46, 48, 50, 55, 67, 67, 69, 80, 82, 86, 87, 89, 91, 92, "…", 571, 614, 616, 619, 657], "ζ = 1/2*": [28, 32, 47, 54, 55, 59, 63, 69, 69, 71, 79, 80, 81, 86, 87, 90, "…", 560, 619, 628, 639, 654], "ζ = 1": [51, 53, 56, 57, 58, 64, 67, 70, 72, 73, 80, 80, 80, 85, 88, 91, "…", 557, 629, 641, 645, 647]}, "(0, ζ, 0)": {"ζ = 0": [0, 0, 0, 48, 48, 50, 55, 67, 67, 69, 80, 82, 86, 88, 91, 92, 92, "…", 594, 605, 614, 619, 621], "ζ = 1/2*": [54, 61, 64, 69, 70, 73, 74, 77, 78, 83, 84, 85, 86, 90, 91, "…", 569, 609, 615, 618, 624], "ζ = 1": [51, 53, 56, 57, 58, 64, 67, 70, 72, 73, 80, 80, 80, 85, 88, 91, "…", 557, 629, 641, 645, 647]}, "(0, 0, ζ)": {"ζ = 0": [0, 0, 0, 46, 48, 50, 56, 67, 69, 72, 80, 82, 86, 87, 89, 92, 94, "…", 572, 610, 614, 616, 619], "ζ = 1/4*": [13, 14, 27, 37, 41, 56, 62, 65, 69, 72, 78, 80, 82, 86, 88, "…", 573, 611, 613, 617, 619], "ζ = 1/2": [25, 25, 28, 28, 51, 51, 64, 64, 70, 70, 74, 74, 84, 84, 89, 89, 94, 94, 109, 109, 109, 109, 121, 121, 127, 127, 128, 128, 132, 132, "…", 550, 550, 561, 561, 573, 573, 612, 612, 618, 618]}}, "density_of_states": {"bin_width_cm-1": 40, "percent_of_modes": [1, 8, 11, 13, 10, 8, 10, 12, 8, 3, 1, 3, 2, 6, 1, 3, 0]}, "mean_frequency_cm-1": 257, "mean_frequency_by_element_cm-1": {"Ba": 93, "Ca": 224, "Cu": 215, "Mn": 309, "F": 278}, "debye_temperature_of_the_mean_frequency_K": 493, "widest_gap_cm-1": 32, "branch_groups": [{"branches": 102, "range_cm-1": [0, 424], "kinetic_energy_percent": {"F": 69, "Ba": 12}}, {"branches": 6, "range_cm-1": [456, 511], "kinetic_energy_percent": {"F": 81, "Cu": 15}}, {"branches": 8, "range_cm-1": [536, 594], "kinetic_energy_percent": {"F": 80, "Mn": 19}}, {"branches": 4, "range_cm-1": [605, 658], "kinetic_energy_percent": {"F": 59, "Mn": 40}}], "zero_point_energy_meV_per_atom": 47.8, "vibrational_free_energy_meV_per_atom": {"50 K": 47, "100 K": 45, "200 K": 31, "298 K": 8, "600 K": -101, "1000 K": -304}, "vibrational_entropy_J_per_K_mol_atoms": {"50 K": 2.3, "100 K": 7.8, "200 K": 18.2, "298 K": 26.2, "600 K": 42.3, "1000 K": 54.7}, "isochoric_heat_capacity_J_per_K_mol_atoms": {"50 K": 4.8, "100 K": 11.4, "200 K": 18.5, "298 K": 21.4, "600 K": 23.9, "1000 K": 24.6}, "isochoric_specific_heat_at_298_K_J_per_g_K": 0.569, "mean_on_site_force_constant_N_per_m": {"Ba": 86, "Ca": 136, "Cu": 246, "Mn": 428, "F": 109}, "rms_displacement_along_one_axis_at_298_K_Å": {"Ba": 0.099, "Ca": 0.09, "Cu": 0.092, "Mn": 0.085, "F": 0.119}, "rms_displacement_along_one_axis_at_0_K_Å": {"Ba": 0.039, "Ca": 0.048, "Cu": 0.043, "Mn": 0.041, "F": 0.066}, "rms_displacement_by_axis_at_298_K_Å": {"Ba": {"a": 0.095, "b": 0.103, "c": 0.1}, "Ca": {"a": 0.098, "b": 0.086, "c": 0.086}, "Cu": {"a": 0.102, "b": 0.089, "c": 0.083}, "Mn": {"a": 0.086, "b": 0.083, "c": 0.086}, "F": {"a": 0.119, "b": 0.117, "c": 0.122}}}, "ground_state": {"method": "r²SCAN+U", "program": "dft", "energy_above_hull_meV_per_atom": 0, "magnetic_order": "ferrimagnetic", "kind_of_order_is_decided_in_this_method": false}, "notes_on_the_results": {"notes": ["The zone's boundary is listed only where a wave doubles the cell. The softest mode there has 36% of its kinetic energy on F, 36% on Ba and 14% on Mn, and moves the atoms mostly along a.", "The remaining notes are on the crystal's structure and ground state.", "The magnetic order is undecided, since the lowest states are too close to rank with confidence.", "The crystal has moments on Cu, which has no U, and in our tests on such compounds the gap in r²SCAN+U was typically a third of HSE06's."]}, "run_times": {"this_property": ["r²SCAN+U single point, 281 runs (spin-polarised): from 58 s (40 atoms, 64 k-points) to 7.8 min (80 atoms, 32 k-points) on 16 vCPUs, summing to 14 h.", "PBEsol+U single point, 2 runs (40 atoms, 24 k-points, spin-polarised): 59 s each on 4 vCPUs (Intel Xeon 6975P-C).", "PBEsol+U single point (40 atoms, 80 k-points, spin-polarised): 48 s on 16 vCPUs (AMD EPYC).", "PBEsol+U search for the lowest filling of the orbitals (40 atoms, 9 k-points, spin-polarised, light settings): 75 s on 4 vCPUs (Intel Xeon 6975P-C).", "PBEsol+U relaxation (40 atoms, 24 k-points, spin-polarised, 6 steps): 94 s on 4 vCPUs (Intel Xeon 6975P-C).", "PBEsol+U single point with band energies (40 atoms, 80 k-points, bands at 52 k-points, spin-polarised): 66 s on 16 vCPUs (AMD EPYC).", "PBEsol+U single point with band energies (40 atoms, 80 k-points, bands at 34 k-points, spin-polarised): 5 s on one H100 GPU.", "PBEsol+U DFPT permittivity and Born charges with their ground state (40 atoms, 30 k-points, further k-points of its own for the field's response, spin-polarised): 2.8 min on 16 vCPUs (Intel Xeon).", "phonopy, phonon spectrum and thermal properties from given force constants (40 atoms): 58 s on 4 vCPUs (Intel Xeon).", "phonopy, phonon density of states from given force constants (40 atoms): 18 s on 4 vCPUs (Intel Xeon).", "phonopy, phonon dispersion from given force constants (40 atoms): 3 s on 4 vCPUs (Intel Xeon).", "Together these used 229 vCPU-hours and 5 s of an H100."]}}